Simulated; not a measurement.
{"formula": "Fe2GaSi", "space_group": "P4/mmm", "property": "electric field gradients and quadrupole couplings", "method": {"name": "r²SCAN", "program": "dft", "known_error": "In our tests on 74 crystals, none a known magnet or with a U, 83 quadrupole couplings lay typically 10% from the measured ones, but small ones can be far off, and in four salts with nearly degenerate d orbitals Fe's Mössbauer splittings were mostly 1.6 to 3 times too large."}, "notes": ["The gradients are for atoms at rest. Vzz is the tensor's principal value of largest size. A coupling is the size of eQVzz/h, for the isotope's tabulated quadrupole moment Q (Stone, IAEA, INDC(NDS)-0833, 2021).", "The gradients are those of the magnetic state, whose order, uneven filling of the orbitals or slight distortion can give a site a gradient or an asymmetry that the structure's symmetry forbids. Where it makes a site's atoms differ, the largest is given. An NQR line leaves out the hyperfine field of that order, which would split it.", "The remaining notes are on the crystal's structure and ground state.", "r²SCAN puts the magnetic metals Cr, Fe and Co too low in energy beside many of their compounds, so one that has been made can seem unstable, most of all where that element is among its competing phases."], "caution": "Some of these results are doubtful; see the notes after them.", "structure": {"cell": {"a": 2.771, "c": 5.665}, "sites": [["Fe", "2g", 0, 0, 0.2667], ["Ga", "1c", 0.5, 0.5, 0], ["Si", "1d", 0.5, 0.5, 0.5]], "relaxed_in": "r²SCAN", "starting_structure": "a calculated one from the Alexandria database"}, "values": {"sites": {"Fe": {"Vzz_1e21_V_per_m2": 0.8, "asymmetry": 0.0}, "Ga": {"Vzz_1e21_V_per_m2": 1.13, "asymmetry": 0.0, "Vzz_axis": "along c", "isotope": "69Ga", "quadrupole_coupling_size_MHz": 4.69, "highest_NQR_line_MHz": 2.34}, "Si": {"Vzz_1e21_V_per_m2": -0.59, "asymmetry": 0.0}}}, "ground_state": {"method": "r²SCAN", "program": "dft", "energy_above_hull_meV_per_atom": 141, "magnetic_order": "ferromagnetic", "kind_of_order_is_decided_in_this_method": false}, "notes_on_the_results": {"notes": ["By Löwdin's projections, Ga's p orbital along the axis of Vzz holds 0.80 electrons, and the two across it 0.82 each on average. These counts move charge from anions to cations, so they compare only between sites with like neighbours, and to about 0.03 electron. In our tests an imbalance of under 0.2 electron followed the gradient poorly.", "At Fe and Si, a coarser mesh of k-points may change the gradient by up to a quarter, or by 0.04 × 10²¹ V/m² where it is small.", "The remaining notes are on the crystal's structure and ground state.", "The magnetic order is undecided, since the lowest states are too close to rank with confidence. DFT often gives a metal weak moments that the real one lacks, so this one's may not be real."]}, "run_times": {"this_property": ["r²SCAN single point with electric field gradients, 2 runs (4 atoms, spin-polarised): 36 s (8,820 k-points) and 87 s (22,400 k-points) on 16 vCPUs (AMD EPYC).", "r²SCAN single point (4 atoms, 4,624 k-points, spin-polarised): 86 s on 4 vCPUs (AMD EPYC).", "Together these used 39 vCPU-minutes."]}}